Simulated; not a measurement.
{"step": "cyclo[CH2CH2CH2CH2CH2CH2CH2CH2]* → cyclo[CH2CH2CH2CH2CH2CH2CH2CH]* + H*", "face": "Ir(100)", "about": "Part of a network of reactions for the thermal atomic layer deposition of Ir on itself. The slab was cut from the crystal at rev-vdW-DF2's lattice (a = 3.859 Å), and is 7.7 Å thick, with its lowest 60% of atoms held. In rev-vdW-DF2 its surface energy is 22% above that of the lowest face that was tried, (111). In rev-vdW-DF2's tests of this slab with Cl, CO and an adatom, a finer k-mesh than the energies' moved an energy of adsorption by up to 0.009 eV (0.5%), a wider cell (where the site was the same) by 0.02 eV (0.9%), and more held layers by 0.06 eV (3.3%), where the percentages are of those energies' mean size. This face is as it was cut. A real clean Ir(100) takes on a denser, nearly hexagonal top layer, which many adsorbates undo, and which wasn't calculated.", "method": "Plane-wave PAW DFT in our DFT code. rev-vdW-DF2 made the structures and vibrations, from starts that learned potentials proposed, and r²SCAN+rVV10, optB88-vdW and RPBE are single points on those structures. optB88-vdW is close kin to rev-vdW-DF2, so their agreement shows little, and RPBE has no dispersion, so it binds large fragments too weakly. A star marks what is adsorbed. Each fragment is alone in its cell on a clean face, where a film that grows is crowded and rough. Energies are electronic, with no zero-point energy unless they say so. The slab is Ir80, with its lowest 48 atoms held, in a cell of 1.19 nm² by 27.5 Å, with a dipole correction. Its k-mesh is 2×2 shifted for structures and 3×3 shifted for energies, which are extrapolated from a Gaussian smearing of 0.2 eV. Each energy had a search for lower electronic states. rev-vdW-DF2's also tested for a magnet, and the other methods have spin only where it found one. Wavenumbers are with the slab held still, so by the reduced mass the stretch of a bond to one of its atoms is too low, by up to about half where that atom is much the lighter. Reactants and products are each at their lowest found, and apart, from runs that aren't among those timed here. Free molecules and solids were relaxed in rev-vdW-DF2 too, in cells and meshes of their own, and each method has one cutoff for them and the slab. Atoms count as bonded within 1.22 times the sum of their covalent radii plus 0.1 Å, and hollows of different stacking aren't told apart.", "search": "The learned potential PET-MAD began 18 scans and 40 guesses with the bonds half made, and refined the lowest, which it also tried at 24 other places. Another learned potential climbed from 32 copies of the lowest tops. DFT tried 4 of the lowest paths, and a lower one may exist. Moves between sites and conformers are taken to be faster than the step. One calculator jumped between all these structures, which is the likely cause of any warning on its trajectory's energy.", "known_errors": ["Against 15 barriers of small molecules on Ru, Rh, Ir and NiAl, derived from measurements (three are those of functionals that match molecular beams, one of them RPBE), the mean absolute error was 0.41 eV (46% of the mean size) in rev-vdW-DF2, 0.50 (55%) in r²SCAN+rVV10, 0.35 (39%) in optB88-vdW and 0.16 (18%) in RPBE. On average rev-vdW-DF2 put the 7 from the gas 0.56 eV (77%) too low, the 5 splittings on the surface 0.29 eV (31%) too low and the 3 recombinations 0.28 eV (22%) too high. In rev-vdW-DF2, 29 differences between them of over 0.2 eV (0.87 on average) were 58% off, and 86% had the right sign. So rev-vdW-DF2 missed our pass mark (0.2 eV and 25%, with differences under 50% off and 85% right in sign). RPBE met it. Trends between faces are barely tested. No measured case had a halogen, a precursor or a large ligand, or was on Mo or a silicide.", "A random 162 steps were searched again on PET-MAD alone, about three times as hard and from another seed. In rev-vdW-DF2 its top was over 0.1 eV lower (about 14% of a typical barrier) in 24, and that much higher in 11. Only 10 of the lower ones were converged saddles that lead to the products, and those were at most 0.5 eV lower.", "As a test of the program alone, VASP made r²SCAN+rVV10 single points on the same structures for 1099 steps of smaller fragments without spin. Its barriers differed from our DFT code's by a mean 0.004 eV (0.6% of their mean size), and by at most 0.03."], "outcome": "The top is a saddle that was converged on DFT's forces, with a negative curvature along its mode. DFT relaxations from its two sides gave the structures before and after it. Those could stop at 0.05 eV/Å, so either may be a shelf and no true minimum.", "top_above_the_reactants_eV": {"rev-vdW-DF2": 0.41, "r²SCAN+rVV10": 0.37, "optB88-vdW": 0.5, "RPBE": 0.41, "range": "0.13 eV, 31% of their mean size (0.13 eV without RPBE)"}, "top_above_the_free_molecule_eV": {"rev-vdW-DF2": -0.45, "r²SCAN+rVV10": -0.73, "optB88-vdW": -0.47, "RPBE": 0.84, "range": "1.57 eV, 252% of their mean size (0.28 eV without RPBE)", "signs": "differ, but only by RPBE's"}, "reaction_energy_eV": {"rev-vdW-DF2": -0.33, "r²SCAN+rVV10": -0.44, "optB88-vdW": -0.22, "RPBE": -0.25, "range": "0.22 eV, 71% of their mean size (0.22 eV without RPBE)", "signs": "agree"}, "rates": {"about": "By transition-state theory, at kT/h over the highest in free energy of the top and the two sides, with no tunnelling, diffusion or count of equivalent paths. Where two fragments meet, a constant is per site, and is to be multiplied by both coverages. The adsorbate's atoms vibrate harmonically on a rigid slab, with imaginary modes and those under 50 cm⁻¹ raised to that, which understates the entropy of what is loosely bound.", "°C": [200, 300, 400], "forward": {"rev-vdW-DF2_zero_point_change_to_the_top_eV": -0.08, "rev-vdW-DF2_prefactor_over_the_top_at_300_°C_per_s": "2.9e+12", "log10_rate_constant_per_s": {"rev-vdW-DF2": [9.0, 9.6, 10.1], "r²SCAN+rVV10": [9.3, 9.9, 10.3], "optB88-vdW": [8.0, 8.8, 9.4], "RPBE": [9.0, 9.6, 10.1], "range": [1.3, 1.1, 0.9], "range_without_RPBE": [1.3, 1.1, 0.9]}}, "backward": {"rev-vdW-DF2_zero_point_change_to_the_top_eV": 0.03, "rev-vdW-DF2_prefactor_over_the_top_at_300_°C_per_s": "1.2e+13", "log10_rate_constant_per_s": {"rev-vdW-DF2": [4.9, 6.4, 7.4], "r²SCAN+rVV10": [4.0, 5.6, 6.8], "optB88-vdW": [5.0, 6.5, 7.5], "RPBE": [5.7, 7.0, 8.0], "range": [1.7, 1.4, 1.2], "range_without_RPBE": [1.0, 0.9, 0.7]}}, "from_the_gas": {"about": "Of an ideal gas that is trapped at every collision, and then either leaves or takes this step, on 15 sites a nm².", "collisions_per_site_and_s_at_10_Pa": [7600.0, 6900.0, 6400.0], "log10_chance_per_collision": {"rev-vdW-DF2": [0.0, -0.1, -0.2], "r²SCAN+rVV10": [0.0, 0.0, 0.0], "optB88-vdW": [0.0, 0.0, -0.2], "RPBE": [-11.9, -10.5, -9.4], "range": [11.9, 10.5, 9.4], "range_without_RPBE": [0.0, 0.1, 0.2]}}}, "in_rev-vdW-DF2": {"apart": {"cyclo[CH2CH2CH2CH2CH2CH2CH2CH2]*": "no bond to the slab", "cyclo[CH2CH2CH2CH2CH2CH2CH2CH]*": "C to 1 Ir; H to 1 Ir", "H*": "H to 2 Ir"}, "along_the_path": {"before": {"eV_against_the_top_on_the_structures_mesh": -0.26, "parting_C7–H8_Å": 1.16, "bonded": "H to 1 Ir"}, "top": {"eV_against_the_top_on_the_structures_mesh": 0.0, "parting_C7–H8_Å": 1.5, "bonded": "C to 1 Ir; H to 1 Ir"}, "after": {"eV_against_the_top_on_the_structures_mesh": -0.64, "parting_C7–H8_Å": 2.62, "bonded": "C to 1 Ir; H to 2 Ir; H to 1 Ir"}}, "at_the_top": {"bonds_to_the_slab_Å": {"C7–Ir(s)": [2.31], "H8–Ir(s)": [1.72]}, "own_bonds_Å": {"C1–C4": 1.53, "C4–C7": 1.53, "C7–C10": 1.52, "C10–C13": 1.53, "C13–C16": 1.53, "C16–C19": 1.54, "C1–C22": 1.54, "C19–C22": 1.54}, "bader_charge_e": 0.09, "bader_charges_e": {"C1": 0.04, "C4": 0.03, "C7": -0.13, "C10": 0.04, "C13": 0.05, "C16": 0.05, "C19": 0.04, "C22": 0.04}, "work_function_eV": {"clean": 5.81, "with_it": 4.92}, "d_band_centre_of_the_bonded_atoms_when_clean_eV": -2.02, "largest_move_of_a_slab_atom_Å": 0.09, "wavenumbers_cm-1": "871i 17 27 43 65 108 163 172 232 251 281 331 339 390 463 494 546 682 721 751 787 795 808 840 887 933 956 970 981 1035 1059 1081 1087 1096 1119 1172 1189 1209 1229 1245 1264 1266 1305 1312 1318 1325 1334 1344 1352 1395 1400 1420 1427 1430 1446 1454 1684 2772 2793 2869 2900 2912 2916 2921 2928 2932 2938 2945 2953 2958 2966 2967", "structure_Å": "C1 0.00 0.00 3.73; H2 0.73 -0.15 2.90; H3 -0.22 -1.01 4.12; C4 -1.30 0.55 3.11; H5 -1.66 -0.22 2.39; H6 -2.10 0.64 3.87; C7 -1.10 1.88 2.40; H8 -2.22 1.80 1.39; H9 -0.03 2.04 2.20; C10 -1.66 3.13 3.08; H11 -2.76 3.11 3.08; H12 -1.36 4.02 2.49; C13 -1.16 3.28 4.52; H14 -1.54 2.45 5.13; H15 -1.64 4.19 4.93; C16 0.36 3.42 4.72; H17 0.72 4.28 4.13; H18 0.52 3.69 5.77; C19 1.24 2.20 4.40; H20 1.51 2.17 3.33; H21 2.20 2.36 4.92; C22 0.68 0.82 4.83; H23 0.00 0.94 5.69; H24 1.52 0.21 5.20; Ir(s) -1.10 1.83 0.08"}}, "notes": ["In RPBE the reactant lies above the free molecule at this structure, so that method's rates here mean little.", "No barrier was sought between the gas and its adsorbed state."], "run_times": ["a search for a fragment's poses with the learned potential PET-MAD (104 atoms): 951 s on 16 vCPUs (AMD EPYC).", "a search for a step's saddles with the learned potential PET-MAD (104 atoms): 1,689 s on 16 vCPUs (AMD EPYC).", "rev-vdW-DF2 search for a saddle and its ends in our DFT code, with the learned potential PET-MAD choosing the steps, 2 runs (104 atoms): 593 to 1,767 s each on 16 vCPUs (AMD EPYC).", "rev-vdW-DF2 relaxation of a slab in our DFT code (80 atoms): 58 s on 16 vCPUs (Intel Xeon).", "rev-vdW-DF2 single point on a slab in our DFT code, with a search for lower electronic states, 3 runs (80 to 104 atoms): 70 to 650 s each on 16 vCPUs (AMD EPYC, Intel Xeon).", "r²SCAN+rVV10 single point on a slab in our DFT code, with a search for lower electronic states, 2 runs (80 to 104 atoms): 261 to 547 s each on 16 vCPUs (AMD EPYC, Intel Xeon).", "optB88-vdW single point on a slab in our DFT code, with a search for lower electronic states, 2 runs (80 to 104 atoms): 65 to 205 s each on 16 vCPUs (AMD EPYC, Intel Xeon).", "RPBE single point on a slab in our DFT code, with a search for lower electronic states, 2 runs (80 to 104 atoms): 49 to 222 s each on 16 vCPUs (AMD EPYC, Intel Xeon).", "searches for saddles and their ends with a learned potential, and not DFT (104 atoms): 19 s on one shared H100.", "rev-vdW-DF2 force constants of an adsorbate by finite differences in our DFT code, 4 runs (104 atoms): 799 to 2,625 s each on 16 vCPUs (AMD EPYC, Intel Xeon)."]}